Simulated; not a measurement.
{"formula": "Cr2N", "space_group": "I4_1/amd", "property": "band gap", "method": {"name": "HSE06, without phonons or spin–orbit coupling", "program": "dft", "known_error": "In our tests HSE06 left no gap in two magnets that are measured to have one of about 1 eV or more."}, "notes": ["The calculation keeps the crystal's symmetry, so it could miss a gap that needs orbitals or charges to order, or atoms to pair.", "The remaining notes are on the crystal's structure and ground state.", "A non-collinear magnetic order, of which none was calculated, may be lower.", "r²SCAN can give a metal moments that are too large, or that the real one lacks, and can choose the wrong order.", "r²SCAN puts the magnetic metals Cr, Fe and Co too low in energy beside many of their compounds, so this crystal's energy above the hull may be too high."], "caution": "The crystal's structure or ground state is in some doubt; see the notes after the results.", "structure": {"origin_choice": 2, "cell": {"a": 4.036, "c": 8.354}, "sites": [["Cr", "8e", 0, 0.25, 0.1113], ["N", "4a", 0, 0.75, 0.125]], "relaxed_in": "r²SCAN", "starting_structure": "a calculated one from the Alexandria database"}, "values": {"band_gap_eV": 0.0}, "measured": ["Measured on Cr2N (P-31m): band gap 0 eV (metallic, no gap)."], "ground_state": {"method": "r²SCAN", "program": "dft", "energy_above_hull_meV_per_atom": 153, "band_gap_eV": 0.0, "magnetic_order": "antiferromagnetic"}, "notes_on_the_results": {"notes": ["The remaining notes are on the crystal's structure and ground state.", "Another structure of this formula, one built by analogy with a form of Mn₂N, in space group Pbcn, lies 26 meV per atom below the crystal.", "Another structure of this formula, a measured one (COD 4311894) in space group P-31m, lies 15 meV per atom below the crystal."]}, "run_times": {"this_property": ["HSE06 single point with band energies (6 atoms, 245 k-points, bands at 8 k-points, spin-polarised): 31 s on 16 vCPUs (AMD EPYC).", "PBEsol+U single point, 2 runs (6 atoms, 32 k-points, spin-polarised): 4 to 7 s each on 4 vCPUs (AMD EPYC).", "PBEsol+U search for the lowest filling of the orbitals (6 atoms, 32 k-points, spin-polarised, light settings): 24 s on 4 vCPUs (AMD EPYC).", "HSE06 single point (6 atoms, 245 k-points, spin-polarised): 22 s on 16 vCPUs (AMD EPYC).", "Together these used 16 vCPU-minutes."]}}